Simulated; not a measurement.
{"material": "amorphous Si₅₆Al₃₂Zr₁₂ oxide", "nominal_atomic_percent": {"Al": 11.27, "O": 64.79, "Si": 19.72, "Zr": 4.23}, "how_its_cells_were_made": "The learned potential PET-MAD-S 1.6 cooled 6 melts of about 100 atoms (starting temperature 4000 to 4500 K) at 88 to 99 K/ps, with its pressure corrected to DFT's, to 45% of their starting temperature, and then to 300 K in a few ps. VASP, in r²SCAN+rVV10 without spin, then relaxed each glass's atoms and volume at 0 K. Springs kept the hot anions from pairing. So fast a quench leaves more disorder than a real glass has, and the composition may really crystallise or unmix.", "cell": "Number 6 of 6. One cell's values scatter about the glass's.", "atoms_in_the_cell": {"Al": 12, "O": 66, "Si": 20, "Zr": 4}, "structure": {"method": "A learned potential's quench, last relaxed in r²SCAN+rVV10 by our DFT code.", "cubic_cell_side_angstrom": 11.18, "positions_angstrom": {"Al": [[6.13, 7.33, 6.62], [5.97, 8.79, 2.11], [0.3, 8.25, 1.78], [1.98, 3.18, 0.86], [4.58, 2.27, 2.67], [9.05, 9.46, 2.8], [3.63, 10.65, 2.79], [1.57, 2.75, 3.68], [7.24, 9.42, 11.09], [3.72, 7.45, 2.52], [4.16, 5.18, 8.22], [4.28, 7.85, 10.64]], "O": [[5.28, 8.82, 6.21], [7.82, 5.89, 2.95], [0.4, 9.02, 8.99], [10.8, 9.85, 2.3], [9.0, 1.82, 7.22], [9.35, 8.81, 4.4], [9.73, 7.01, 8.77], [5.2, 4.6, 0.73], [6.22, 2.78, 2.28], [4.88, 6.07, 6.9], [3.03, 8.68, 9.85], [0.9, 8.86, 4.82], [4.13, 1.53, 6.81], [5.59, 7.17, 2.73], [10.18, 5.58, 4.19], [4.67, 3.56, 8.46], [5.9, 2.3, 10.89], [4.95, 0.55, 2.39], [1.54, 6.39, 5.44], [6.65, 11.01, 10.92], [5.33, 5.07, 4.08], [4.29, 6.09, 9.8], [5.73, 8.5, 0.2], [11.11, 4.81, 6.63], [7.87, 6.3, 10.3], [10.81, 1.36, 9.19], [0.76, 3.55, 2.16], [1.64, 10.88, 10.04], [8.57, 0.01, 3.17], [6.34, 0.1, 5.53], [2.97, 2.58, 2.2], [11.02, 3.06, 4.75], [2.32, 1.55, 4.78], [9.44, 2.61, 2.59], [0.97, 6.82, 7.97], [7.78, 3.93, 0.41], [2.1, 10.71, 2.05], [4.14, 9.1, 2.22], [4.88, 2.08, 4.4], [1.61, 7.46, 2.74], [3.4, 7.31, 4.29], [9.93, 7.52, 2.25], [8.29, 8.89, 9.87], [6.89, 6.92, 5.12], [2.64, 4.96, 7.23], [3.71, 6.8, 0.87], [0.96, 8.56, 0.26], [0.44, 1.14, 3.08], [7.14, 7.42, 7.99], [7.69, 9.15, 1.65], [2.59, 4.6, 0.1], [3.96, 10.74, 4.73], [10.47, 3.33, 0.08], [2.52, 4.16, 4.33], [1.74, 2.15, 10.72], [10.51, 10.93, 5.35], [6.52, 2.89, 6.83], [8.0, 1.95, 4.83], [9.32, 3.71, 8.9], [6.16, 9.73, 3.69], [5.85, 1.1, 8.66], [9.9, 5.11, 1.61], [8.23, 1.5, 9.74], [8.75, 4.1, 5.87], [11.13, 0.53, 0.57], [10.4, 8.53, 6.75]], "Si": [[8.18, 7.44, 9.2], [5.27, 2.27, 7.71], [3.78, 1.23, 5.27], [10.25, 4.39, 5.32], [9.4, 2.08, 8.81], [6.68, 1.15, 10.06], [0.58, 11.18, 1.95], [9.42, 6.07, 2.83], [1.23, 5.68, 6.9], [3.95, 5.36, 0.1], [5.47, 9.98, 5.17], [6.34, 3.41, 0.78], [8.01, 2.71, 6.28], [1.55, 9.28, 10.11], [10.53, 9.33, 5.35], [10.37, 3.49, 1.67], [1.74, 7.58, 4.38], [6.46, 6.21, 3.78], [0.71, 0.99, 10.36], [10.93, 7.88, 8.12]], "Zr": [[9.15, 4.77, 10.54], [9.93, 1.3, 4.2], [6.75, 0.75, 3.66], [3.7, 5.34, 5.19]]}}, "density": {"method": "The volume that VASP's r²SCAN+rVV10 gave after the learned potential's quench.", "known_error": "It was 4% from the measured density (root mean square) in 45 oxide glasses and dense films.", "g_per_cm3": 2.74}, "thermal_conductivity": {"method": "Calculated by the harmonic theory of Allen and Feldman, in r²SCAN+rVV10 without spin, by our plane-wave PAW DFT code. That relaxed the cell's atoms again at its volume, to 0.003 eV/Å, and found its force constants by perturbation theory, at 500 eV and Γ. They were interpolated to 4×4×4 wavevectors, with the long-ranged forces of the Born charges. A mode's diffusivity sums its couplings to the others by the heat flux, and we gave that sum's delta function a Gaussian's standard deviation of 1.4 meV, which is four spacings of the lower half of the modes. The modes have Bose–Einstein statistics, and the structure is frozen at every temperature. Anharmonicity, the long free paths of sound waves, any electrons' heat and a film's interfaces are left out.", "known_error": "It usually reads low, and it failed its check on films. For about 55 bulk oxide glasses at room temperature, it gave a median 0.8 of the measured value, and 0.65 to 1.1 for eight in ten. About a quarter of those were measured as diffusivities, which we multiplied by our own heat capacities. For 19 oxide and nitride films the median was 0.8 too, but that range was 0.5 to 1.6, and it predicted the changes between one laboratory's films no better than assuming none. In–Zn and In–Ga–Zn oxides read 0.45 to 0.75, and no oxide of Hf or Zr could be checked. Other temperatures are nearly unchecked, and the cold values can be much lower still, as Si₃N₄'s was at 100 K.", "at_300_k_w_per_m_k": 0.853, "along_x_y_and_z_at_300_k_w_per_m_k": [0.937, 0.824, 0.798], "by_temperature_w_per_m_k": {"100 K": 0.401, "150 K": 0.571, "200 K": 0.695, "250 K": 0.785, "300 K": 0.853, "400 K": 0.945, "500 K": 1.0, "600 K": 1.04}}, "dielectric_response": {"method": "Perturbation theory in r²SCAN+rVV10 by our DFT code, on a shifted 2×2×2 mesh, with the ions' part from the harmonic modes at Γ. One soft mode can dominate that part in a cell.", "known_error": "These weren't themselves checked against measurements. In 356 oxide cells both constants were a median 2% above those of a method in VASP, whose static constant erred by about 25% against measured oxides. That one was 1.6 to 1.8 times too high for five of nine films with much La or Zr, and only 0.4 to 0.6 of the four highest measured constants, those of Nb₂O₅, SrTa₂O₆, LaLuO₃ and a bismuth borate.", "electronic_dielectric_constant": 2.51, "static_dielectric_constant": 5.92, "mean_born_charges_e": {"Al": 2.75, "O": -1.74, "Si": 3.23, "Zr": 4.31}}, "run_times": ["r²SCAN+rVV10 relaxation, perturbation theory with a field and Allen–Feldman sums in our DFT code (102 atoms): 461 s on 16 vCPUs (AMD EPYC)."]}